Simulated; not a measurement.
{"solid": "Ti5Si4", "about": "A crystal that was tested as a rival to conductors in their atomic layer deposition. It may be unstable, or no solid at these temperatures. It was relaxed from a database's structure, with no shaking. No other forms were searched, so this needn't be the lowest or the usual one.", "method": "Plane-wave PAW DFT, with no Hubbard U or spin–orbit coupling. rev-vdW-DF2 made the structures, and the other functionals are single points on those. Each energy had a search for lower electronic states, and is extrapolated to no smearing. optB88-vdW is close kin to rev-vdW-DF2, so their agreement shows little, and RPBE has no dispersion, which leaves layered and molecular crystals strained or unbound. Every functional's thermal terms come from rev-vdW-DF2's harmonic phonons (by phonopy), at a fixed volume, with no electronic, magnetic or configurational entropy. Melting, sublimation and other changes of phase are ignored.", "lab_check": "Against 26 measured enthalpies of formation of silicides and aluminides, the mean absolute error was 0.032 eV an atom (5.9% of the mean size) in rev-vdW-DF2, 0.046 (8.6%) in r²SCAN+rVV10, 0.049 (9.1%) in optB88-vdW and 0.026 (4.8%) in RPBE. In rev-vdW-DF2, 226 differences between them of over 0.1 eV an atom (0.29 on average) were 15% off, and 100% had the right sign. So rev-vdW-DF2 met our pass mark (0.07 eV an atom and 15%, with differences under 50% off and 85% right in sign). Other solids weren't checked.", "formation_in_eV_an_atom": {"from": "solid Ti and solid Si", "static_energy": {"rev-vdW-DF2": -0.787, "r²SCAN+rVV10": -0.849, "optB88-vdW": -0.731, "RPBE": -0.769}, "agreement_on_that": "The methods agree on the sign, and range over 0.12 eV an atom, or 15% of their mean.", "enthalpy_at_298_K": {"rev-vdW-DF2": -0.785, "r²SCAN+rVV10": -0.847, "optB88-vdW": -0.73, "RPBE": -0.768}, "free_energy_at_200_°C": {"rev-vdW-DF2": -0.766, "r²SCAN+rVV10": -0.828, "optB88-vdW": -0.71, "RPBE": -0.748}, "free_energy_at_300_°C": {"rev-vdW-DF2": -0.761, "r²SCAN+rVV10": -0.824, "optB88-vdW": -0.706, "RPBE": -0.744}, "free_energy_at_400_°C": {"rev-vdW-DF2": -0.757, "r²SCAN+rVV10": -0.819, "optB88-vdW": -0.701, "RPBE": -0.739}}, "in_rev-vdW-DF2": {"space_group": "P4_12_12 (92)", "volume_in_Å³_an_atom": 15.09, "shortest_distances_in_Å": {"Si–Si": 2.434, "Si–Ti": 2.461, "Ti–Ti": 2.83}, "structure": {"cell": {"a_Å": 6.687, "b_Å": 6.687, "c_Å": 12.147, "alpha": 90.0, "beta": 90.0, "gamma": 90.0}, "fractional_positions": "Ti 0.9956 0.1496 0.6219; Ti 0.3504 0.4956 0.8719; Ti 0.6496 0.5044 0.3719; Ti 0.4956 0.3504 0.1281; Ti 0.5044 0.6496 0.6281; Ti 0.0044 0.8504 0.1219; Ti 0.1496 0.9956 0.3781; Ti 0.8504 0.0044 0.8781; Ti 0.0026 0.3446 0.2185; Ti 0.1554 0.5026 0.4685; Ti 0.8446 0.4974 0.9685; Ti 0.5026 0.1554 0.5315; Ti 0.4974 0.8446 0.0315; Ti 0.9974 0.6554 0.7185; Ti 0.3446 0.0026 0.7815; Ti 0.6554 0.9974 0.2815; Ti 0.1705 0.1705 0.0000; Ti 0.3295 0.6705 0.2500; Ti 0.6705 0.3295 0.7500; Ti 0.8295 0.8295 0.5000; Si 0.0434 0.3017 0.8137; Si 0.1983 0.5434 0.0637; Si 0.8017 0.4566 0.5637; Si 0.5434 0.1983 0.9363; Si 0.4566 0.8017 0.4363; Si 0.9566 0.6983 0.3137; Si 0.3017 0.0434 0.1863; Si 0.6983 0.9566 0.6863; Si 0.2947 0.3579 0.6720; Si 0.1421 0.7947 0.9220; Si 0.8579 0.2053 0.4220; Si 0.7947 0.1421 0.0780; Si 0.2053 0.8579 0.5780; Si 0.7053 0.6421 0.1720; Si 0.3579 0.2947 0.3280; Si 0.6421 0.7053 0.8280"}, "phonons": {"atoms_in_the_supercell": 72, "highest_in_cm⁻¹_with_no_LO–TO_splitting": 456, "zero_point_energy_in_eV_an_atom": 0.051, "entropy_at_298_K_in_J/K_a_mole_of_formula_units": 195.0}}, "run_times": ["rev-vdW-DF2 relaxation of a crystal (36 atoms): 21 s on 16 vCPUs (AMD EPYC).", "rev-vdW-DF2 single point, with a search for lower electronic states (36 atoms): 52 s on 16 vCPUs (AMD EPYC).", "r²SCAN+rVV10 single point, with a search for lower electronic states (36 atoms): 103 s on 16 vCPUs (AMD EPYC).", "optB88-vdW single point, with a search for lower electronic states (36 atoms): 93 s on 16 vCPUs (AMD EPYC).", "RPBE single point, with a search for lower electronic states (36 atoms): 43 s on 16 vCPUs (AMD EPYC).", "rev-vdW-DF2 forces for phonopy's finite displacements, in the DFT code (72 atoms): 468 s on 16 vCPUs (AMD EPYC)."]}